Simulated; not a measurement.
{"formula": "GaP", "space_group": "F-43m", "property": "the band gap as a Kohn–Sham gap plus an explicit derivative discontinuity", "method": {"name": "the GLLB-SC potential, starting from the crystal as relaxed in r²SCAN", "program": "GPAW 26.7.0", "run_in": "GLLB-SC", "in_general": "Kuisma and colleagues' potential (2010) models exact exchange, and jumps when an electron is added. It runs self-consistently on the ground state's structure, in any antiferromagnetic order, without spin–orbit coupling. Against measured gaps (Tran and Blaha's list, 2017), at measured cells, ours err by 0.35 eV without bias for 29 common s–p semiconductors. They average 0.8 eV too high for 19 wide-gap insulators, and 0.9 too low for four copper(I) compounds. GPAW gives the levels and the discontinuity, and our own scripts find the band edges. Any check in JDFTx uses pseudopotentials from an atomic solver of our own, since it can't read GPAW's files."}, "values": {"band_gap_in_GLLB-SC_in_eV": 2.53, "excess_of_the_least_direct_gap_over_the_band_gap_in_GLLB-SC_in_eV": 0.44}, "structure": {"cell": {"a": 5.451}, "sites": [["Ga", "4a", 0, 0, 0], ["P", "4c", 0.25, 0.25, 0.25]], "relaxed_in": "r²SCAN", "starting_structure": "a measured one from the Crystallography Open Database"}, "notes_on_the_results": {"notes": ["Band gap in GLLB-SC, by GPAW, on the structure that r²SCAN gave: 2.53 eV, indirect, from Γ to a point near k = (0.85, 0, 0). The least direct gap is 2.97 eV, at Γ. Here k is in the reciprocal axes of the conventional cell.", "The Kohn–Sham levels lie 1.79 eV apart, and the derivative discontinuity raises the empty ones by 0.74 eV.", "Band gap in r²SCAN itself, by our DFT code in the ground state: 1.84 eV, indirect, from Γ to a point near k = (0.85, 0, 0)."]}, "run_times": {"this_calculation": ["GPAW, GLLB-SC ground state and band-edge search (2 atoms, 6×6×6 k-mesh): 24 s on 16 vCPUs (AMD EPYC)."]}}